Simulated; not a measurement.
{"formula": "WO3", "space_group": "P-1", "property": "spin–orbit splittings at the band edges", "method": {"name": "r²SCAN with spin–orbit coupling", "program": "dft", "known_error": "In our tests on 11 semiconductors with no atom heavier than tellurium, r²SCAN's split-off energies were typically 5% under the measured ones (in Carrier and Wei, arXiv:cond-mat/0403409), while its gaps are usually too narrow, and its spin splittings have had only one test against measurement (Sakano et al., arXiv:1205.3005)."}, "notes": ["The bands, and so the gap, were made self-consistent with spin–orbit coupling, with no atom moved.", "The crystal has an inversion, which with time reversal keeps every level twofold, so no band's spins are split.", "The remaining notes are on the crystal's structure and ground state.", "The gap in r²SCAN is typically 20 to 30% too narrow, by our tests."], "values": {"r²SCAN_gap_without_the_coupling_eV": 2.11, "r²SCAN_gap_with_the_coupling_eV": 2.06, "valence_top_at": "Γ", "conduction_bottom_at": "Γ", "valence_spin_splitting_meV": 0, "valence_spin_splitting_coefficient_α_eV_Å": 0, "conduction_spin_splitting_meV": 0, "conduction_spin_splitting_coefficient_α_eV_Å": 0}, "measured": ["Measured: band gap 2.6 eV (δ (triclinic), before transition to ε phase near -40 C)."], "structure": {"cell": {"a": 7.361, "b": 7.525, "c": 7.734, "alpha": 89.02, "beta": 89.31, "gamma": 89.33}, "sites": [["W", "2i", 0.2429, 0.022, 0.284], ["W", "2i", 0.2488, 0.5244, 0.2167], ["W", "2i", 0.2514, 0.5292, 0.7192], ["W", "2i", 0.257, 0.0267, 0.7815], ["O", "2i", -0.0001, 0.9667, 0.2828], ["O", "2i", 0.0019, 0.4663, 0.7805], ["O", "2i", 0.2178, 0.5351, 0.4947], ["O", "2i", 0.2154, 0.0342, 1.0052], ["O", "2i", 0.2169, 0.2586, 0.276], ["O", "2i", 0.214, 0.7588, 0.7693], ["O", "2i", 0.2855, 0.7589, 0.2246], ["O", "2i", 0.2835, 0.2585, 0.731], ["O", "2i", 0.2823, 0.488, 0.9947], ["O", "2i", 0.2843, 0.9871, 0.5054], ["O", "2i", 0.4979, 0.4655, 0.282], ["O", "2i", 0.4996, 0.0331, 0.2153]], "relaxed_in": "r²SCAN", "starting_structure": "a measured one from the Crystallography Open Database"}, "ground_state": {"method": "r²SCAN", "program": "dft", "energy_above_hull_meV_per_atom": 0, "magnetic_order": "none"}, "notes_on_the_results": {"notes": ["Without the coupling, neither edge is a threefold level that lies clear of the other bands, so no split-off energy is given."]}, "run_times": {"this_property": ["r²SCAN+SOC single point with band energies (32 atoms, 3×3×3 k-mesh, with a search for the band edges over many further k-points): 34 s on 16 vCPUs (AMD EPYC)."]}}